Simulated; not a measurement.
{"title": "H₂ breaking the Ge–Ge dimer bond of (*Ge)₂(*GeH)GeH, on Ge(100)-(2×1), with one H on each dimer atom", "sort": "cleavage of a dimer bond", "process": "chemical etching, by neutral molecules or atoms in a vacuum, with no ions, light or solvent", "equation": "(*Ge)₂(*GeH)GeH + H₂(g) → (*Ge)₂GeH₂ + *GeH₂", "notation": "A star marks an atom that is bound to the rest of the solid, a dot a dangling bond, and (g) one molecule or atom in the gas.", "surface": "Ge(100)-(2×1), with one H on each dimer atom.", "molecules": ["H₂, hydrogen"], "series": [{"series": "A molecule breaks one of a surface atom's bonds (the proton's relay: none; the surface: Ge(100)-(2×1), with one H on each dimer atom; the site: 1; the bond: to *GeH (a dimer bond); the atom's end groups: H; the atom's bonds to the solid: 3)", "what_changes": "the etchant", "here": "H₂"}, {"series": "A molecule breaks one of a surface atom's bonds (the etchant: H₂; the proton's relay: none; the surface: Ge(100)-(2×1), with one H on each dimer atom; the site: 1; the atom's end groups: H; the atom's bonds to the solid: 3; the kind of bond: one to the solid)", "what_changes": "the bond", "here": "to *GeH (a dimer bond)"}, {"series": "A molecule breaks one of a surface atom's bonds (the etchant: H₂; the proton's relay: none; the atom's end groups: H; the atom's bonds to the solid: 3; the kind of bond: one to the solid)", "what_changes": "the surface and its site, and where an atom has unlike bonds the one that breaks", "here": "Ge(100)-(2×1), with one H on each dimer atom; site 1; (*Ge)₂(*GeH)GeH; bond to *GeH (a dimer bond)"}], "method": {"slab": "The slab was cut from the bulk crystal, with 7 atomic layers and an H-capped back. The lowest 2 layers and their H are held. For this record DFT relaxed all but the 32 held atoms of the slab's 80 (Ge₅₆H₂₄), in a periodic cell of 11.31 by 11.31 Å at 90° (1.28 nm²) that is 30 Å high. The cell's sides and the held atoms' places were set beforehand, with our DFT code, another plane-wave PAW code.", "dft": "Plane-wave PAW DFT in VASP 6.6.1, with a cutoff of 500 eV, a 2×2 mesh of k-points shifted from Γ by 0.5 and 0.5 of a step, Gaussian smearing of 0.01 eV and a dipole correction. Each gas is one molecule in a box, at the same cutoff. The PAW datasets are VASP's Ge_GW, Ge_d and H_GW, whose projectors are applied in real space on slabs. Of an element's two, the one with the d shell as valence is for its atoms in the bonds that the search named, those that leave, those bound to N, O or F before the step, and a gas's. Structures were converged on r²SCAN+rVV10's own forces, to 0.03 eV/Å unless a doubt says otherwise, by our optimiser, in which a learned potential only chooses the next point. Each energy is then a single point from a fresh start, with its total moment held at a whole number. Where a closed shell on a slab had orbitals that polarise easily, or a narrow gap, a start with opposed moments was tried too, and a triplet if that won, if the gap was narrow or, in r²SCAN+rVV10, if one atom had filled and empty levels close together. A molecule with a small gap was tried at other total moments. Other methods began from r²SCAN+rVV10's moments, and on a slab kept an open shell's total. The lowest state is given, and that search can miss a lower one. The values in HSE06-D3(BJ), rev-vdW-DF2 and RPBE are such single points on r²SCAN+rVV10's structures, and not those methods' own minima or saddles. RPBE has no dispersion term, so can put a state that dispersion binds, as it does a large adsorbed molecule, far too high. Short launches in RPBE start each run, seed its spins, and print the charges of r²SCAN+rVV10's orbitals, which they then hold still. Their energies and forces, of which VASP can warn, aren't used. HSE06's exact exchange is on VASP's coarser grid (PRECFOCK = Fast), which by an estimate puts about 1% of such cases off by 0.02 to 0.05 eV, or over 10% of a small value.", "search": "Paths were searched with the potential PET-MAD (PET-MAD-S 1.6, learned from r²SCAN without spin), with D3(BJ) added. From 1 choice of reacting atoms it relaxed 98 poses with the bonds half made, tried to climb from 4 of them to saddles, and drove the bonds from 10 other starts, and found 9 paths, repeats included. 4 of the lowest paths were then tried in DFT. The record gives one that runs downhill from the gas if there is one, and otherwise the lowest, preferring those without side reactions. Each saddle has a negative curvature in DFT, and was followed down on both sides. A lower path, or another reaction altogether, may exist. Any barrier between the gas and the path's start wasn't searched for in DFT. Beside those counts, a second search from 23 new starts, with another learned potential, offered DFT two further paths. The lowest product was also sought by a second search, from new starts.", "clusters": "A value “on a cluster” is the slab's in HSE06-D3(BJ), plus the named method's less HSE06-D3(BJ)'s on H16Ge9, which is cut from each structure around the reacting atoms, with H on its 12 cut bonds. A gas is its own cluster. Those runs are PySCF's, all-electron and scalar-relativistic (X2C), with density fitting and no counterpoise correction. The functionals are in x2c-TZVPPall with added diffuse functions, and the VV10 and rVV10 terms are evaluated on densities that were converged without them. Whatever the cluster leaves out, such as most of a molecule's binding by dispersion, stays the hybrid's. As a test of the cut, the change from r²SCAN+rVV10 to HSE06-D3(BJ) in the barrier differs by 0.01 eV between cluster and slab, or 1% of that value. In six steps of deposition, ωB97M-V's values on a cluster lay a mean 0.07 eV (6%) from its values on the whole slab in our DFT code, mostly binding more, and 0.19 eV (25%) for one adsorption.", "zero_point_terms": "They are harmonic, from the vibrations of 10 atoms at and around the reacting bonds, with all the others held. DFT's are from central differences of 0.03 Å, which soften the turning of an X–H, so that a free H₂'s or HF's reads up to about 200i cm⁻¹. "}, "known_errors": ["Where 17 saddles from the same search were set against experiments, mostly for small molecules on silicon and metals, r²SCAN+rVV10's energy from the gas was off by 0.38 eV on average (70% of their mean size), and too low in 16. Against seven measured activation energies of eliminations from silanes, halodisilanes and germanes in the gas, r²SCAN+rVV10 with zero-point terms was off by 0.18 eV on average (8%), and missed our mark on the changes between like reactions (0.28 eV off, or about 100% of their mean size). On those molecules ωB97M-V (7%) and CCSD(T) (5%) met our marks. The highest step of one atom's removal didn't predict the measured activation energies of eight whole etches of Si and SiO₂, and missed our mark. Three of those, all by halogens or their atoms, had a stage for which no path to a stable product was found, and the other five were off by 0.8 eV on average (about 80%). These checks, and any counts of repeated searches, are from calculations in our DFT code, another code. The quickest 26 of 28 steps that were searched afresh in both codes had the same sort of outcome, though in one a search found only a part of the path. Their r²SCAN+rVV10 barriers and other energies differed by a mean 0.018 eV (under 2%), and by at most 0.05 eV but for two reaction energies (0.13 and 0.28 eV), whose searches probably found different products. The other 2 weren't compared.", "In a random 44 steps with a whole barrier, a harder search from another seed moved that by a mean 0.04 eV (3%), and lowered no highest saddle by over 0.05 eV, but in two it found only a barrier 0.3 or 0.5 eV (5 or 48%) higher. Of eight with a partial or stray path, it lowered one by 1.05 eV (75% of those barriers' mean). Of 11 with no barrier, it gave a saddle in one. ", "Energies are electronic ones, extrapolated to no smearing, with no zero-point, thermal or entropy terms and no spin–orbit coupling. They hold for this slab and coverage, and the slab's size wasn't varied for this case."], "reacting_bonds": {"mechanism_searched": "The reacting Ge atom gains H, and the Ge atom from which it parts gains H.", "site_and_mechanism": "directly", "bonds_to_form": ["Ge49–H81", "Ge52–H82"], "bonds_to_break": ["H81–H82", "Ge49–Ge52"]}, "outcome": "One saddle was found on the path.", "values": [{"quantity": "barrier", "definition": "The energy of the saddle less that of the path's start.", "eV": {"r²SCAN+rVV10": 2.12, "HSE06-D3(BJ)": 2.07, "rev-vdW-DF2": 1.83, "RPBE": 2.02, "ωB97M-V on a cluster": 2.05}, "agreement": "The slab's 3 methods with dispersion span 0.29 eV, or 14% of r²SCAN+rVV10's value.", "zero_point_term_to_add_eV": {"r²SCAN+rVV10": 0.03}}, {"quantity": "saddle's energy from the gas", "definition": "The energy of the saddle less that of the reactants apart. It's negative where the saddle lies below the gas's level.", "eV": {"r²SCAN+rVV10": 2.11, "HSE06-D3(BJ)": 2.03, "rev-vdW-DF2": 1.81, "RPBE": 2.02, "ωB97M-V on a cluster": 2.03}, "agreement": "The slab's 3 methods with dispersion agree on the sign, and span 0.30 eV, or 14% of r²SCAN+rVV10's value. RPBE, without dispersion, has the same sign as r²SCAN+rVV10.", "zero_point_term_to_add_eV": {"r²SCAN+rVV10": 0.03}}, {"quantity": "reverse barrier", "definition": "The energy of the saddle less that of the path's end.", "eV": {"r²SCAN+rVV10": 2.09, "HSE06-D3(BJ)": 2.08, "rev-vdW-DF2": 1.72, "RPBE": 1.75, "ωB97M-V on a cluster": 2.11}, "agreement": "The slab's 3 methods with dispersion span 0.37 eV, or 18% of r²SCAN+rVV10's value.", "zero_point_term_to_add_eV": {"r²SCAN+rVV10": -0.1}}, {"quantity": "adsorption energy", "definition": "The energy of the path's start less that of the reactants apart. It's negative where the gas binds, before it reacts. Only places near the reacting sites were searched.", "eV": {"r²SCAN+rVV10": -0.01, "HSE06-D3(BJ)": -0.04, "rev-vdW-DF2": -0.02, "RPBE": 0.0, "ωB97M-V on a cluster": -0.03}, "agreement": "The slab's 3 methods with dispersion agree on the sign, and span 0.03 eV.", "zero_point_term_to_add_eV": {"r²SCAN+rVV10": 0.01}}, {"quantity": "reaction energy", "definition": "The energy of the path's end less that of the reactants apart. It's negative where the step releases energy. The product is the minimum in which this path ends, and may not be the lowest.", "eV": {"r²SCAN+rVV10": 0.02, "HSE06-D3(BJ)": -0.04, "rev-vdW-DF2": 0.08, "RPBE": 0.27, "ωB97M-V on a cluster": -0.09}, "agreement": "The slab's 3 methods with dispersion disagree on the sign, and span 0.12 eV.", "zero_point_term_to_add_eV": {"r²SCAN+rVV10": 0.13}}], "rate_constants": {"about": "log₁₀ of rates in s⁻¹ over one saddle at one site, by harmonic transition-state theory. Each takes its method's energies, and r²SCAN+rVV10's quantum vibrations of the atoms that the zero-point terms cover, with those under 50 cm⁻¹ raised to that. The spread is that of the methods with dispersion. It isn't the whole error, since tunnelling, other paths, anharmonic motion and the other atoms' entropy are left out. None is given where a barrier is too low for the theory, or from a molecule that the method binds by under 3kT. They haven't been checked against measurements, and aren't rates of growth or etching.", "tables": [{"of": "From the gas over the saddle. It's for a free site and an ideal gas at 1 Torr, and holds while adsorbed molecules mostly desorb again. None is given where they would mostly fill the site.", "rates": [{"celsius": 25, "log10_per_second": {"r²SCAN+rVV10": -30.4, "HSE06-D3(BJ)": -29.2, "rev-vdW-DF2": -25.3, "RPBE": -29.0, "ωB97M-V on a cluster": -29.0}, "spread_in_decades": 5.1}, {"celsius": 250, "log10_per_second": {"r²SCAN+rVV10": -14.9, "HSE06-D3(BJ)": -14.2, "rev-vdW-DF2": -12.0, "RPBE": -14.1, "ωB97M-V on a cluster": -14.1}, "spread_in_decades": 2.9}, {"celsius": 600, "log10_per_second": {"r²SCAN+rVV10": -6.5, "HSE06-D3(BJ)": -6.1, "rev-vdW-DF2": -4.8, "RPBE": -6.1, "ωB97M-V on a cluster": -6.1}, "spread_in_decades": 1.7}]}, {"of": "Backwards from the path's end over the saddle.", "rates": [{"celsius": 25, "log10_per_second": {"r²SCAN+rVV10": -20.5, "HSE06-D3(BJ)": -20.3, "rev-vdW-DF2": -14.3, "RPBE": -14.9, "ωB97M-V on a cluster": -20.9}, "spread_in_decades": 6.6}, {"celsius": 250, "log10_per_second": {"r²SCAN+rVV10": -5.6, "HSE06-D3(BJ)": -5.5, "rev-vdW-DF2": -2.1, "RPBE": -2.4, "ωB97M-V on a cluster": -5.8}, "spread_in_decades": 3.7}, {"celsius": 600, "log10_per_second": {"r²SCAN+rVV10": 2.4, "HSE06-D3(BJ)": 2.5, "rev-vdW-DF2": 4.6, "RPBE": 4.4, "ωB97M-V on a cluster": 2.3}, "spread_in_decades": 2.3}]}]}, "notes": ["A separate search over sites and conformers found no product of this equation alone that lies more than 0.05 eV below this path's."], "states": {"about": "All of these are r²SCAN+rVV10's, unless a key names another method. An atom's number is its place in the cell, and a bonded neighbour is any atom within about 1.3 times the sum of the covalent radii, which at a saddle can be a mere contact. Energies count from the surface before the step, with any arriving gas far away. An imaginary wavenumber is from DFT's curvature along a direction that the optimiser's model gave, so its size is roughly a lower limit. Stiff vibrations are the harmonic ones above 1300 cm⁻¹, of the atoms around the reacting bonds alone. A slab's gap and edges are those of the whole thin slab at its k-points, surface states and underside included, so they aren't the material's own. Those points omit Γ, so they can overstate even the slab's gap, and serve only to compare states. Where a molecule has no bound empty level, its LUMO is a state of its box. The dipole is the whole cell's, and is positive where its positive end is on top. Bader's charges are left out where their basins were doubtful, and on a slab with covalent bonds between like atoms, where their signs can mislead. Hirshfeld's are on another scale, and are usually several times smaller. ", "in_order": [{"state": "the surface before the step", "is": "a minimum", "lengths_Å": {"Ge49–Ge52": 2.5}, "stiff_vibrations_per_cm": [2048, 2055], "bonded_neighbours_Å": {"Ge49": "H73 1.54, Ge42 2.45, Ge41 2.45, Ge52 2.50", "Ge52": "H76 1.54, Ge44 2.45, Ge45 2.45, Ge49 2.50"}, "hirshfeld_charges_e": {"Ge49": 0.06, "Ge52": 0.06}, "gap_eV": {"r²SCAN+rVV10": 1.38, "HSE06-D3(BJ)": 1.74}, "band_edges_from_the_vacuum_eV": {"r²SCAN+rVV10": {"highest_filled": -4.92, "lowest_empty": -3.54}, "HSE06-D3(BJ)": {"highest_filled": -5.11, "lowest_empty": -3.37}}, "dipole_e_Å": -0.02}, {"state": "the arriving gas", "is": "a molecule of H₂", "lengths_Å": {"H81–H82": 0.74}, "stiff_vibrations_per_cm": [4388], "bonded_neighbours_Å": {"H81": "H82 0.74", "H82": "H81 0.74"}, "hirshfeld_charges_e": {"H81": 0.0, "H82": 0.0}, "homo_lumo_gap_eV": {"r²SCAN+rVV10": 10.86, "HSE06-D3(BJ)": 11.46}}, {"state": "the path's start", "is": "a minimum", "energy_eV": -0.01, "lengths_Å": {"Ge49–H81": 4.04, "Ge52–H82": 4.45, "H81–H82": 0.74, "Ge49–Ge52": 2.5}, "stiff_vibrations_per_cm": [2049, 2059, 4362], "bonded_neighbours_Å": {"Ge49": "H73 1.54, Ge42 2.45, Ge41 2.45, Ge52 2.50", "Ge52": "H76 1.54, Ge44 2.45, Ge45 2.45, Ge49 2.50", "H81": "H82 0.74", "H82": "H81 0.74"}, "hirshfeld_charges_e": {"Ge49": 0.06, "Ge52": 0.06, "H81": 0.0, "H82": 0.0}, "gap_eV": {"r²SCAN+rVV10": 1.39, "HSE06-D3(BJ)": 1.75}, "dipole_e_Å": -0.02}, {"state": "the saddle", "is": "a saddle", "energy_eV": 2.11, "lengths_Å": {"Ge49–H81": 2.71, "Ge52–H82": 2.22, "H81–H82": 0.78, "Ge49–Ge52": 3.86}, "angles_deg": {"H82–H81–Ge49": 179, "Ge52–Ge49–H81": 35, "H81–H82–Ge52": 83, "Ge49–Ge52–H82": 63}, "imaginary_wavenumber_per_cm": 291, "stiff_vibrations_per_cm": [1890, 2001, 3805], "bonded_neighbours_Å": {"Ge49": "H73 1.58, Ge42 2.48, Ge41 2.48", "Ge52": "H76 1.55, Ge44 2.42, Ge45 2.42", "H81": "H82 0.78", "H82": "H81 0.78"}, "hirshfeld_charges_e": {"Ge49": -0.05, "Ge52": 0.22, "H81": 0.0, "H82": 0.02}, "gap_eV": {"r²SCAN+rVV10": 0.94, "HSE06-D3(BJ)": 1.34}, "dipole_e_Å": 0.01}, {"state": "the path's end", "is": "a minimum", "energy_eV": 0.02, "lengths_Å": {"Ge49–H81": 1.53, "Ge52–H82": 1.53, "H81–H82": 2.28, "Ge49–Ge52": 4.26}, "stiff_vibrations_per_cm": [2059, 2060, 2090, 2103], "bonded_neighbours_Å": {"Ge49": "H81 1.53, H73 1.54, Ge42 2.44, Ge41 2.44", "Ge52": "H82 1.53, H76 1.54, Ge44 2.44, Ge45 2.44", "H81": "Ge49 1.53", "H82": "Ge52 1.53"}, "hirshfeld_charges_e": {"Ge49": 0.11, "Ge52": 0.11, "H81": -0.06, "H82": -0.06}, "gap_eV": {"r²SCAN+rVV10": 1.48, "HSE06-D3(BJ)": 1.85}, "dipole_e_Å": -0.02}]}, "structures": {"about": "Positions in Å of the reacting groups and the atoms that hold them, with the vacuum along +z. The minima and saddles are r²SCAN+rVV10's. The slab is periodic in its plane, so two bonded atoms may be printed a cell apart.", "the path's start": "Ge41 4.32 4.16 14.02; Ge42 7.15 6.99 14.02; Ge44 6.99 1.50 14.01; Ge45 9.81 4.32 14.02; Ge49 6.18 5.13 15.27; Ge52 7.95 3.36 15.28; H73 5.80 5.51 16.72; H76 8.33 2.98 16.72; H81 6.77 4.38 19.20; H82 7.21 3.96 19.62", "the saddle": "Ge41 4.40 4.28 14.12; Ge42 7.03 6.91 14.12; Ge44 6.92 1.40 13.95; Ge45 9.92 4.39 13.95; Ge49 5.99 5.32 15.71; Ge52 8.68 2.63 15.06; H73 4.95 6.37 16.25; H76 9.60 1.72 15.92; H81 7.73 3.58 16.86; H82 8.23 3.08 17.18", "the path's end": "Ge41 4.28 4.20 14.03; Ge42 7.11 7.03 14.03; Ge44 7.02 1.46 14.02; Ge45 9.85 4.29 14.02; Ge49 5.56 5.75 15.40; Ge52 8.57 2.74 15.40; H73 4.56 6.75 16.00; H76 9.57 1.74 16.01; H81 6.26 5.05 16.58; H82 7.87 3.44 16.57"}, "run_times": ["search for the step's paths with the learned potential PET-MAD and D3(BJ) (82 atoms): 1,301 s on 16 vCPUs (AMD EPYC).", "starts for a second search with the learned potential PET-MAD and D3(BJ) (82 atoms): 258 s on 8 vCPUs (AMD EPYC).", "searches for saddles and their ends with a learned potential, and not DFT (82 atoms): 41 s on one shared H100.", "single points on a second search's paths with the learned potential PET-MAD and D3(BJ) (82 atoms): 42 s on 4 vCPUs (AMD EPYC).", "search for the lowest product with the learned potential PET-MAD and D3(BJ) (82 atoms): 141 s on 16 vCPUs (AMD EPYC).", "first guesses at the step's saddles with the learned potential PET-MAD and D3(BJ) (82 atoms): 171 s on 16 vCPUs (AMD EPYC).", "relaxations with a learned potential, and not DFT (82 atoms): 11 s on one shared H100.", "checks of the proposed structures with the learned potential PET-MAD and D3(BJ) (82 atoms): 32 s on 8 vCPUs (AMD EPYC).", "single points of a molecule or a capped cluster in HSE06-D3(BJ), ωB97M-V, r²SCAN+rVV10, in a triple-zeta basis, in PySCF, 4 runs (23 to 25 atoms): 378 to 425 s each on 16 vCPUs (AMD EPYC, Intel Xeon).", "single points of a molecule or a capped cluster in HSE06-D3(BJ), ωB97M-V, r²SCAN+rVV10, in a triple-zeta basis, in PySCF (2 atoms): 5 s on 8 vCPUs (AMD EPYC)."]}